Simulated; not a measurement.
{"formula": "Se", "space_group": "C222_1", "property": "electronic permittivity and Born charges", "method": {"name": "HSE06 perturbation theory, with the ions held, on the structure from r²SCAN+rVV10", "program": "dft", "known_error": "In our tests of HSE06 on 19 crystals without moments, the electronic permittivity was typically 2% from the measured one, and at worst 35% too low."}, "notes": ["The indices and the reflectance, at normal incidence, hold well below the gap and above the vibrations, and the polarisability is by Clausius and Mossotti's relation. A single permittivity is a mean over directions, and the single index and the reflectance follow from the mean electronic permittivity. The principal indices are listed lowest first, and the birefringence is their spread.", "Tensors have x along a and y in the plane of a and b, and a Born tensor is that of the atom at its site's listed position, with a row for each direction of the field.", "The structure's stability wasn't tested in HSE06.", "The remaining notes are on the crystal's structure and ground state.", "The crystal's relaxation began in space group C2 with 4 atoms in the primitive cell, and ended within 0.03 Å of the higher symmetry of space group C222_1.", "The gap in r²SCAN+rVV10 is typically 20 to 30% too narrow, by our tests."], "caution": "Some of these results are doubtful; see the notes after them.", "structure": {"cell": {"a": 5.477, "b": 8.5, "c": 5.02}, "sites": [["Se", "8c", 0.1932, 0.1049, 0.1689]], "relaxed_in": "r²SCAN+rVV10", "starting_structure": "a calculated one from the Alexandria database"}, "values": {"electronic_permittivity": 7.07, "refractive_index": 2.66, "principal_refractive_indices": [2.421, 2.58, 2.948], "birefringence": 0.527, "reflectance_below_the_gap": 0.206, "electronic_polarisability_Å3_per_formula_unit": 4.67, "electronic_permittivity_tensor": [[6.66, 0, 0], [0, 5.86, 0], [0, 0, 8.69]], "born_charges_e": [{"site": "Se", "mean": 0.0, "tensor": [[0, -0.08, 0.1], [-0.48, 0, 0.56], [-0.13, 0.17, 0]]}]}, "measured": ["Measured on Se (amorphous): electronic permittivity 6.6 (298 K).", "Measured on Se (red amorphous): refractive index 2.92.", "Measured on Se (amorphous): refractive index 2.45 (at 2000 nm).", "Measured on Se (amorphous, glassy): refractive index 2.78 (at 589.3 nm).", "Measured on Se (trigonal, P3121): size of the birefringence 1.04."], "ground_state": {"method": "r²SCAN+rVV10", "program": "dft", "energy_above_hull_meV_per_atom": 39, "magnetic_order": "none"}, "notes_on_the_results": {"notes": ["Those differ slightly, which adds to the error of any difference between the runs, and can by itself fail a check.", "The field's first k-mesh was too coarse, so HSE06's response is from a finer one.", "Where the gap without exact exchange is narrow or closed, as it is here, HSE06's electronic permittivity can be far off.", "The remaining notes are on the crystal's structure and ground state.", "Another structure of this formula, a measured one (COD 9008579) in space group P3_221, lies 39 meV per atom below the crystal."]}, "run_times": {"this_property": ["HSE06 single point (4 atoms, 36 k-points): 15 s on 16 vCPUs (Intel Xeon).", "HSE06 DFPT permittivity and Born charges with their ground state (4 atoms, 36 k-points): 2.9 min on 16 vCPUs (Intel Xeon).", "r²SCAN DFPT permittivity and Born charges with their ground state (4 atoms, 36 k-points): 28 s on 4 vCPUs (AMD EPYC).", "r²SCAN DFPT permittivity and Born charges with their ground state (4 atoms, 128 k-points, 336-point k-mesh for the density and further k-points of its own for the field's response): 78 s on 4 vCPUs (Intel Xeon).", "HSE06 DFPT permittivity and Born charges with their ground state (4 atoms, 180 k-points, further k-points of its own for the field's response): 80 s on 32 vCPUs (Intel Xeon).", "Together these used 1.7 vCPU-hours."]}}